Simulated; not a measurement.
{"fragment": "CH2NH2", "formula": "CH4N", "face": "W(110)", "about": "Part of a network of reactions for the thermal atomic layer deposition of W on itself. The slab was cut from the crystal at rev-vdW-DF2's lattice (a = 3.172 Å), and is 6.7 Å thick, with its lowest 50% of atoms held. In rev-vdW-DF2's tests of this slab with Cl, CO and an adatom, a finer k-mesh than the energies' moved an energy of adsorption by up to 0.04 eV (2.1%), a wider cell (where the site was the same) by 0.010 eV (0.5%), and more held layers by 0.02 eV (0.8%), where the percentages are of those energies' mean size.", "method": "Plane-wave PAW DFT. rev-vdW-DF2 made the structures and vibrations, from starts that learned potentials proposed, and r²SCAN+rVV10, optB88-vdW and RPBE are single points on those structures. optB88-vdW is close kin to rev-vdW-DF2, so their agreement shows little, and RPBE has no dispersion, so it binds large fragments too weakly. A star marks what is adsorbed. Each fragment is alone in its cell on a clean face, where a film that grows is crowded and rough. Energies are electronic, with no zero-point energy unless they say so. The slab is W64, with its lowest 32 atoms held, in a cell of 1.14 nm² by 22.5 Å, with a dipole correction. Its k-mesh is 3×3 for structures and 3×3 for energies, which are extrapolated from a Gaussian smearing of 0.2 eV. Each energy had a search for lower electronic states. rev-vdW-DF2's also tested for a magnet, and the other methods have spin only where it found one. Free molecules and solids were relaxed in rev-vdW-DF2 too, in cells and meshes of their own, and each method has one cutoff for them and the slab. Atoms count as bonded within 1.22 times the sum of their covalent radii plus 0.1 Å, and hollows of different stacking aren't told apart. Wavenumbers are with the slab held still, so by the reduced mass the stretch of a bond to one of its atoms is too low, by up to about half where that atom is much the lighter.", "search": "The learned potential PET-MAD relaxed 40 starts, which were made by docking it at random sites. It then tried 16 changes to the lowest. Another learned potential relaxed 96 more starts. DFT relaxed 2 of the proposed structures.", "known_errors": ["Against 9 binding energies of H, O and small molecules on Ru, Rh and Ir, derived from measurements, the mean absolute error was 0.33 eV (29% of the mean size) in rev-vdW-DF2, 0.49 (43%) in r²SCAN+rVV10, 0.33 (29%) in optB88-vdW and 0.29 (25%) in RPBE. In rev-vdW-DF2, all of them were too strong. RPBE's error is mostly that of NH₃ and two alkanes, which it binds too weakly or not at all. In rev-vdW-DF2, 7 differences between them of over 0.2 eV (0.61 on average) were 25% off, and 100% had the right sign. So rev-vdW-DF2 missed our pass mark (0.2 eV and 25%, with differences under 50% off and 85% right in sign). Trends between faces are barely tested. No measured case had a halogen, a precursor or a large ligand, or was on Mo or a compound.", "A random 75 early fragments were searched again, about three times as hard and from another seed. In rev-vdW-DF2 that found a state over 0.1 eV lower (3% of a mean formation energy) in 6 of them, by at most 0.8 eV. The larger ones among them had had about 50 to 65 starts on PET-MAD, where later ones have 112."], "formation_energy_eV": {"reaction": "CH4(g) + NH3(g) → CH2NH2* + 1.5 H2(g)", "rev-vdW-DF2": -0.24, "r²SCAN+rVV10": -0.31, "optB88-vdW": -0.17, "RPBE": 0.68, "range": "0.99 eV, 283% of their mean size (0.14 eV without RPBE)", "signs": "differ, but only by RPBE's"}, "in_rev-vdW-DF2": {"bonded": "C to 2 W; N to 1 W", "bonds_to_the_slab_Å": {"C1–W(s)": [2.27, 2.46], "N4–W(s)": [2.23]}, "own_bonds_Å": {"C1–H2": 1.11, "C1–H3": 1.13, "C1–N4": 1.5, "N4–H5": 1.03, "N4–H6": 1.03}, "bader_charge_e": -0.42, "bader_charges_e": {"C1": -0.16, "H2": 0.05, "H3": -0.01, "N4": -1.04, "H5": 0.38, "H6": 0.38}, "work_function_eV": {"clean": 5.02, "with_it": 4.23}, "d_band_centre_of_the_bonded_atoms_when_clean_eV": 0.0, "largest_move_of_a_slab_atom_Å": 0.09, "wavenumbers_cm-1": "131 171 281 362 391 441 576 900 984 1021 1156 1213 1323 1541 2617 2886 3312 3395", "poses_and_their_eV_above_it_on_the_structures_mesh": [["C to 2 W; N to 1 W", 0.0], ["C to 3 W; N to 1 W", 0.2]], "structure_Å": "C1 0.00 0.00 1.89; H2 -0.80 0.36 2.58; H3 0.08 -1.10 2.17; N4 1.32 0.64 2.21; H5 1.19 1.52 2.72; H6 1.94 0.04 2.76; W(s) 0.05 -1.62 0.05; W(s) -0.92 0.93 0.04; W(s) 1.90 0.95 0.09"}, "run_times": ["a search for a fragment's poses with the learned potential PET-MAD (70 atoms): 121 s on 16 vCPUs (AMD EPYC).", "relaxations with a learned potential, and not DFT (70 atoms): 11 s on one shared H100.", "rev-vdW-DF2 relaxation of a slab, 3 runs (64 to 70 atoms): 78 to 333 s each on 16 vCPUs (AMD EPYC, Intel Xeon).", "rev-vdW-DF2 single point on a slab, with a search for lower electronic states, 3 runs (64 to 70 atoms): 35 to 337 s each on 16 vCPUs (AMD EPYC).", "r²SCAN+rVV10 single point on a slab, with a search for lower electronic states, 2 runs (64 to 70 atoms): 139 to 196 s each on 16 vCPUs (AMD EPYC, Intel Xeon).", "optB88-vdW single point on a slab, with a search for lower electronic states, 2 runs (64 to 70 atoms): 44 to 75 s each on 16 vCPUs (AMD EPYC).", "RPBE single point on a slab, with a search for lower electronic states, 2 runs (64 to 70 atoms): 36 to 41 s each on 16 vCPUs (AMD EPYC).", "rev-vdW-DF2 force constants of an adsorbate by finite differences in the DFT code (70 atoms): 960 s on 16 vCPUs (AMD EPYC)."]}